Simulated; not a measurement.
{"formula": "Sr6YFe(BO3)6", "space_group": "R-3", "property": "vacancy", "of": {"defect": "Fe vacancy", "charge": 0}, "method": {"name": "r²SCAN+U (U = 2.5 eV on Fe) supercell, relaxed in a fixed cell", "program": "dft", "known_error": ""}, "notes": ["It is in a ferromagnetic supercell of 128 atoms that repeats every 12.2 Å.", "With a U, the energy of elemental Fe has a shift that is fitted to measured formation enthalpies.", "In the compound the chemical potential of Fe is at most its element's, and wherever it is lower, the vacancy costs less by as much.", "Only the neutral defect was calculated, though in a crystal with a gap a charged one may cost less.", "The remaining notes are on the crystal's structure and ground state.", "In our tests on oxides, the gap in r²SCAN with a U missed measured ones by 0.5 eV on average, and was about as often too wide as too narrow.", "r²SCAN+U can choose the wrong magnetic order, or give one to a crystal that really has none."], "caution": "The crystal's structure or ground state is in some doubt; see the notes after the results.", "values": {"formation_energy_with_its_atom_put_in_its_element_eV": 7.84, "element_as": "Fe's fitted energy", "change_of_net_moment_muB": -8.0}, "structure": {"cell": {"a": 12.202, "c": 9.182}, "sites": [["Sr", "18f", 0.043, 0.4714, 0.3062], ["Y", "3a", 0, 0, 0], ["Fe", "3b", 0, 0, 0.5], ["B", "18f", 0.0574, 0.1939, 0.2403], ["O", "18f", 0.0055, 0.263, 0.1904], ["O", "18f", 0.0341, 0.872, 0.1496], ["O", "18f", 0.0461, 0.1596, 0.386]], "relaxed_in": "r²SCAN+U (U = 2.5 eV on Fe)", "starting_structure": "a calculated one from the Materials Cloud three-dimensional crystals database, as copied in the data set Massive Atomic Diversity"}, "ground_state": {"method": "r²SCAN+U", "program": "dft", "energy_above_hull_meV_per_atom": 0, "magnetic_order": "ferromagnetic", "kind_of_order_is_decided_in_this_method": false}, "notes_on_the_results": {"notes": ["Relaxing moves the nearest atoms: 6 O by 0.36 Å outwards.", "The crystal's gap in r²SCAN+U is 2.71 eV, and the vacancy leaves 3.0 empty states about 0.1 eV above the valence band. Further empty levels lie down to about 0.1 eV under the conduction band.", "If Fe's charge in the crystal is +3, as was assumed, its vacancy leaves three holes. A U can hold them on single atoms, so relaxations were started with them on chosen atoms, and with none chosen. In the lowest, no single atom with a U takes up much of them. Every start ended in that state. No start put a lone hole on a single anion. Other placements may be lower.", "A learned potential (PET-OMat) gave DFT its first guess, and found no other low minimum by pushing the atoms around this vacancy. Three further starting structures for DFT had a new bond between two of the vacancy's anions, or one anion moved into the empty site. Those gave no clearly lower form. Also relaxed: the same site from a starting structure with bonded anions, 0.04 eV higher (its largest move is O's 0.43 Å); the same site from a starting structure with bonded anions, 0.49 eV higher (its largest move is O's 0.82 Å and its shortest new contact is O–O at 1.48 Å).", "The remaining notes are on the crystal's structure and ground state.", "The magnetic order is undecided, since the lowest states are too close to rank with confidence. The spins lie 7.7 Å or more apart and hardly couple, so they would be paramagnetic at all but the lowest temperatures."]}, "run_times": {"this_property": ["The learned potential PET-OMat, relaxations of a supercell with a vacancy (127 atoms, 1 defect position): 2.2 min on 16 vCPUs (AMD EPYC).", "r²SCAN+U relaxation in a fixed cell, 9 runs (4 k-points, spin-polarised): from 56 s (128 atoms, 6 steps) to 15 min (127 atoms, 23 steps) on 16 vCPUs (Intel Xeon), summing to 46 min.", "r²SCAN+U single point (32 atoms, 16 k-points, spin-polarised): 23 s on 4 vCPUs (Intel Xeon).", "r²SCAN+U single point, 3 runs (spin-polarised): from 14 s (32 atoms, 4×4×4 k-mesh) to 4.0 min (127 atoms, 16 k-points) on 16 vCPUs (Intel Xeon), summing to 6.0 min.", "Together these used 14 vCPU-hours.", "Its runs, timed or not, include those on the perfect crystal, but not any shared ones behind its element's energy."]}}